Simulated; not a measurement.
{"formula": "PbTiO3", "space_group": "P4mm", "property": "formation and cohesive energy", "units": {"formation energy": "eV per atom", "cohesive energy": "eV per atom"}, "notes": ["The measured volume is a single paper's, mostly at room temperature, and other papers' can differ from it by 1 or 2%.", "These energies are for 0 K, without zero-point motion, and without spin–orbit coupling unless their method names it.", "The starting structure is a measured one from the Crystallography Open Database, with 5 atoms in the primitive cell.", "A method without structure_from relaxed the crystal itself. Its time sums all of its runs on this crystal, with any search of magnetic orders. A method with structure_from starts from that ground state, whose runs its time leaves out, and so does one with relaxed_again_from, which then relaxes the crystal by its own method. Runs on elements and free atoms, which many crystals share, are mostly left out too. Machines differ, so like runs' times can differ severalfold. K-points are counted before symmetry."], "caution": "Some of these results are doubtful; see the notes after them.", "calculated": {"the local density approximation": [{"method": "LDA", "program": "our DFT code", "notes": ["Its PAW files were made for PBE, and in tests two programs' LDA formation energies typically differed by 0.01 eV per atom, and by 0.02 in oxides."], "values": {"formation energy": -2.619}, "vCPU_hours": 0.042, "longest_run": "Our DFT code, LDA relaxation (5 atoms, 150 k-points, 8 steps): 10 s on 4 vCPUs (AMD EPYC)"}], "GGAs": [{"method": "BLYP", "program": "our DFT code", "caution": "Some of these results are doubtful; see the notes after them.", "values": {"formation energy": -2.437}, "vCPU_hours": 0.034, "longest_run": "Our DFT code, BLYP relaxation (5 atoms, 150 k-points, 10 steps): 9 s on 4 vCPUs (AMD EPYC)"}, {"method": "PBE", "program": "VASP 6.6.1", "values": {"formation energy": -2.316}}, {"method": "PBE", "program": "our DFT code", "values": {"formation energy": -2.313}, "vCPU_hours": 0.039, "longest_run": "Our DFT code, PBE relaxation (5 atoms, 150 k-points, 9 steps): 8 s on 4 vCPUs (Intel Xeon)"}, {"method": "PBEsol", "program": "our DFT code", "values": {"formation energy": -2.377}, "vCPU_hours": 0.032, "longest_run": "Our DFT code, PBEsol relaxation (5 atoms, 150 k-points, 8 steps): 9 s on 4 vCPUs (Intel Xeon)"}, {"method": "PBEsol", "program": "VASP 6.6.1", "values": {"formation energy": -2.384}}, {"method": "revPBE", "program": "our DFT code", "caution": "Some of these results are doubtful; see the notes after them.", "values": {"formation energy": -2.18}, "vCPU_hours": 0.042, "longest_run": "Our DFT code, revPBE relaxation (5 atoms, 150 k-points, 9 steps): 12 s on 4 vCPUs (AMD EPYC)"}, {"method": "RPBE", "program": "our DFT code", "caution": "Some of these results are doubtful; see the notes after them.", "values": {"formation energy": -2.176}, "vCPU_hours": 0.043, "longest_run": "Our DFT code, RPBE relaxation (5 atoms, 150 k-points, 10 steps): 9 s on 4 vCPUs (Intel Xeon)"}], "GGAs with dispersion forces": [{"method": "BEEF-vdW", "program": "VASP 6.6.1", "values": {"formation energy": -2.349}}, {"method": "optB86b-vdW", "program": "VASP 6.6.1", "values": {"formation energy": -2.496}}, {"method": "optB88-vdW", "program": "VASP 6.6.1", "values": {"formation energy": -2.571}}, {"method": "PBE+D3", "program": "our DFT code", "values": {"formation energy": -2.352}, "vCPU_hours": 0.039, "longest_run": "Our DFT code, PBE+D3 relaxation (5 atoms, 150 k-points, 9 steps): 10 s on 4 vCPUs (Intel Xeon)"}, {"method": "rev-vdW-DF2", "program": "VASP 6.6.1", "values": {"formation energy": -2.481}}, {"method": "revPBE+D3", "program": "our DFT code", "values": {"formation energy": -2.261}, "vCPU_hours": 0.034, "longest_run": "Our DFT code, revPBE+D3 relaxation (5 atoms, 150 k-points, 8 steps): 8 s on 4 vCPUs (Intel Xeon)"}, {"method": "rVV10", "program": "VASP 6.6.1", "values": {"formation energy": -2.519}}, {"method": "vdW-DF-cx", "program": "VASP 6.6.1", "values": {"formation energy": -2.442}}, {"method": "vdW-DF2", "program": "VASP 6.6.1", "caution": "Some of these results are doubtful; see the notes after them.", "values": {"formation energy": -2.626}}, {"method": "vdW-DF3-opt2", "program": "VASP 6.6.1", "values": {"formation energy": -2.514}}], "meta-GGAs": [{"method": "LAK", "program": "VASP 6.6.1", "values": {"formation energy": -2.609}, "notes_on_the_results": {"notes": ["Its formation energy is from fcc Pb (space group Fm-3m), ω-Ti (space group P6/mmm, ferrimagnetic in LAK, unlike the real metal; LAK puts this form 16 meV per atom lower than hcp Ti) and O₂ molecules."]}}, {"method": "MS2", "program": "VASP 6.6.1", "values": {"formation energy": -2.385}}, {"method": "revTPSS", "program": "VASP 6.6.1", "notes": ["In our tests this functional took one or more elements, which it isn't run on, to energies that seem too low by over 0.1 eV per atom. A compound could do the same."], "values": {"formation energy": -2.352}}, {"method": "r²SCAN", "program": "our DFT code", "values": {"formation energy": -2.544, "cohesive energy": 5.75}, "vCPU_hours": 0.061, "longest_run": "Our DFT code, r²SCAN relaxation (5 atoms, 150 k-points, 8 steps): 8 s on 4 vCPUs (Intel Xeon)"}, {"method": "r²SCAN", "program": "VASP 6.6.1", "values": {"formation energy": -2.554, "cohesive energy": 5.73}}, {"method": "r²SCAN", "program": "ABINIT 10.8.3", "notes": ["With this program's PAW files, the formation energies of some oxides, nitrides and fluorides lay 0.04 to 0.07 eV per atom from another program's in tests."], "values": {"formation energy": -2.535}}, {"method": "r²SCAN+D3", "program": "our DFT code", "values": {"formation energy": -2.569}, "vCPU_hours": 0.036, "longest_run": "Our DFT code, r²SCAN+D3 relaxation (5 atoms, 150 k-points, 8 steps): 10 s on 4 vCPUs (AMD EPYC)"}, {"method": "r²SCAN+D4", "program": "our DFT code", "values": {"formation energy": -2.597}, "vCPU_hours": 0.031, "longest_run": "Our DFT code, r²SCAN+D4 single point (5 atoms, 150 k-points, spin-polarised): 7 s on 4 vCPUs (Intel Xeon)"}, {"method": "r²SCAN+rVV10", "program": "our DFT code", "values": {"formation energy": -2.602, "cohesive energy": 5.91}, "vCPU_hours": 0.048, "longest_run": "Our DFT code, r²SCAN+rVV10 relaxation (5 atoms, 150 k-points, 7 steps): 9 s on 4 vCPUs (AMD EPYC)", "notes_on_the_results": {"notes": ["Its formation energy is from fcc Pb (space group Fm-3m), ω-Ti (space group P6/mmm, lower in r²SCAN+rVV10 than its usual form) and O₂ molecules."]}}, {"method": "SCAN", "program": "VASP 6.6.1", "values": {"formation energy": -2.528}, "notes_on_the_results": {"notes": ["Its formation energy is from fcc Pb (space group Fm-3m), ω-Ti (space group P6/mmm, ferrimagnetic in SCAN, unlike the real metal; SCAN puts this form 27 meV per atom lower than hcp Ti) and O₂ molecules."]}}, {"method": "r²SCAN+rVV10, corrected for spin–orbit coupling", "program": "our DFT code", "structure_from": "r²SCAN+rVV10", "spin_orbit_shift_from": {"formation energy": "r²SCAN+rVV10+SOC in our DFT code"}, "values": {"formation energy": -2.537}, "vCPU_hours": 0.0078, "longest_run": "Our DFT code, r²SCAN+rVV10+SOC single point with band energies (5 atoms, 5×5×5 k-mesh, bands at 11 k-points): 7 s on 4 vCPUs (AMD EPYC)", "notes_on_the_results": {"notes": ["Its formation energy is from fcc Pb (space group Fm-3m), ω-Ti (space group P6/mmm, lower in r²SCAN+rVV10 than its usual form) and O₂ molecules."]}}, {"method": "r²SCAN, corrected for spin–orbit coupling", "program": "our DFT code", "structure_from": "r²SCAN", "spin_orbit_shift_from": {"formation energy": "r²SCAN+SOC in our DFT code"}, "values": {"formation energy": -2.479}, "vCPU_hours": 0.0089, "longest_run": "Our DFT code, r²SCAN+SOC single point with band energies (5 atoms, 5×5×5 k-mesh, bands at 12 k-points): 8 s on 4 vCPUs (Intel Xeon)"}], "hybrid functionals": [{"method": "B3LYP", "program": "our DFT code", "caution": "Some of these results are doubtful; see the notes after them.", "values": {}, "vCPU_hours": 0.29, "longest_run": "Our DFT code, B3LYP single point with band energies (5 atoms, 180 k-points, bands at 2 k-points): 26 s on 16 vCPUs (Intel Xeon)"}, {"method": "HSE06", "program": "our DFT code", "values": {"formation energy": -2.376}, "vCPU_hours": 0.21, "longest_run": "Our DFT code, HSE06 relaxation (5 atoms, 5×5×5 k-mesh, 8 steps): 19 s on 16 vCPUs (AMD EPYC)", "notes_on_the_results": {"notes": ["Its formation energy is from fcc Pb (space group Fm-3m), ω-Ti (space group P6/mmm, ferrimagnetic in the lowest state that our search found in HSE06, unlike the real metal; HSE06 puts this form 38 meV per atom lower than hcp Ti) and O₂ molecules."]}}, {"method": "HSE06", "program": "VASP 6.6.1", "values": {"formation energy": -2.39}, "notes_on_the_results": {"notes": ["Its formation energy is from fcc Pb (space group Fm-3m), ω-Ti (space group P6/mmm, antiferromagnetic in the lowest state that our search found in HSE06, unlike the real metal; HSE06 puts this form 54 meV per atom lower than hcp Ti) and O₂ molecules."]}}, {"method": "HSE06+D3", "program": "our DFT code", "values": {"formation energy": -2.403}, "vCPU_hours": 0.2, "longest_run": "Our DFT code, HSE06+D3 relaxation (5 atoms, 5×5×5 k-mesh, 8 steps): 22 s on 16 vCPUs (AMD EPYC)", "notes_on_the_results": {"notes": ["Its formation energy is from fcc Pb (space group Fm-3m), ω-Ti (space group P6/mmm, ferrimagnetic in the lowest state that our search found in HSE06+D3, unlike the real metal; HSE06+D3 puts this form 37 meV per atom lower than hcp Ti) and O₂ molecules."]}}, {"method": "HSEsol", "program": "our DFT code", "values": {"formation energy": -2.447}, "vCPU_hours": 0.64, "longest_run": "Our DFT code, HSEsol relaxation (5 atoms, 5×5×5 k-mesh, 11 steps): 92 s on 16 vCPUs (AMD EPYC)", "notes_on_the_results": {"notes": ["Its formation energy is from fcc Pb (space group Fm-3m), ω-Ti (space group P6/mmm, ferrimagnetic in the lowest state that our search found in HSEsol, unlike the real metal; HSEsol puts this form 27 meV per atom lower than hcp Ti) and O₂ molecules."]}}, {"method": "PBE0", "program": "our DFT code", "values": {}, "vCPU_hours": 0.16, "longest_run": "Our DFT code, PBE0 relaxation (5 atoms, 5×5×5 k-mesh, 8 steps): 14 s on 16 vCPUs (AMD EPYC)"}, {"method": "r²SCAN0", "program": "our DFT code", "values": {}, "vCPU_hours": 0.22, "longest_run": "Our DFT code, r²SCAN0 single point with band energies (5 atoms, 180 k-points, bands at 3 k-points): 24 s on 16 vCPUs (Intel Xeon)"}, {"method": "r²SCANh", "program": "our DFT code", "values": {}, "vCPU_hours": 0.14, "longest_run": "Our DFT code, r²SCANh relaxation (5 atoms, 5×5×5 k-mesh, 6 steps): 11 s on 16 vCPUs (AMD EPYC)"}, {"method": "HSE06, corrected for spin–orbit coupling", "program": "our DFT code", "structure_from": "HSE06", "spin_orbit_shift_from": {"formation energy": "r²SCAN+SOC in our DFT code"}, "values": {"formation energy": -2.312}, "vCPU_hours": 0.073, "longest_run": "Our DFT code, HSE06+SOC single point with band energies (5 atoms, 54 k-points, bands at 2 k-points): 15 s on 16 vCPUs (AMD EPYC)", "notes_on_the_results": {"notes": ["Its formation energy is from fcc Pb (space group Fm-3m), ω-Ti (space group P6/mmm, ferrimagnetic in the lowest state that our search found in HSE06, unlike the real metal; HSE06 puts this form 38 meV per atom lower than hcp Ti) and O₂ molecules."]}}]}, "without_a_value": [{"methods": ["AM05 in VASP"], "why": "It ran, and gave no value of this that we count. Its report says: Elemental O couldn't be calculated in AM05, so there is no formation energy."}, {"methods": ["r²SCAN-L in VASP"], "why": "Our set-up doesn't run it."}, {"methods": ["OFR2 in VASP"], "why": "Our set-up doesn't run it."}], "notes_on_the_results": {"notes_on_several_methods": [{"methods": ["BLYP", "revPBE", "RPBE", "vdW-DF2", "B3LYP"], "note": "Its relaxation moved far from the starting structure, so its bonding may differ from the real crystal's."}, {"methods": ["r²SCAN", "r²SCAN, corrected for spin–orbit coupling"], "note": "Its formation energy is from fcc Pb (space group Fm-3m), ω-Ti (space group P6/mmm, lower in r²SCAN than its usual form) and O₂ molecules."}]}}